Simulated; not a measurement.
{"formula": "Rb2PtSb2", "space_group": "Cmcm", "property": "orbital make-up of the electronic states", "method": {"name": "r²SCAN+rVV10, with Löwdin's projections of the states", "program": "our DFT code", "known_error": "In our tests on 61 crystals, our DFT code and VASP agreed within 0.05 eV on a centre and 1 point on a share nine times in ten, but another choice of orbitals often changes a share by 10 to 60% of itself, and typically moves a centre by 0.1 eV, or by 0.3 for an early metal's d and 0.7 for a metal's p."}, "notes": ["Our DFT code projects the states on free atoms' orbitals, made orthogonal by Löwdin's method, and our own script averages over energy, so counts and shares are approximate.", "A shell's centre is the mean energy of the middle 80% of its filled states, over all its element's atoms, and its marks are the means around their 10% and 90% points. Its count includes its share of the bonds, so a formally empty shell has one too.", "Energies are from the valence-band top, and states are counted down to −12 eV, or −17 for Rb 4p, Sb 5s and Sb 5p. A shell may have gaps between its marks, so its centre is a mean and needn't be a level. Weight in a distant band can pull a mark far out, and the centre too.", "The shares of the highest filled and the lowest empty state are means over any states that are degenerate with them. Those within 0.3 eV can differ, since a flatter band nearby can outweigh that state.", "The rest of the states lies in shells that aren't named, such as most elements' outer s, or in no orbital, as between the atoms. Most metals' empty p shells aren't projected on, so their neighbours' counts and shares take in part of that weight.", "These states are calculated without spin–orbit coupling, which would split Pt 5d, Rb 4p and Sb 5p.", "The remaining notes are on the crystal's structure and ground state.", "Without spin–orbit coupling, a narrow gap in r²SCAN+rVV10 of a compound of Sb, Te, Hg or Tl can be too wide as well as too narrow."], "values": {"filled_shells": {"Rb 4p": {"electrons_per_atom": 6.0, "centre_eV": -12.0, "lower_mark_eV": -12.3, "upper_mark_eV": -11.7}, "Pt 5d": {"electrons_per_atom": 9.2, "centre_eV": -2.26, "lower_mark_eV": -4.1, "upper_mark_eV": -0.6}, "Sb 5s": {"electrons_per_atom": 1.7, "centre_eV": -8.77, "lower_mark_eV": -10.8, "upper_mark_eV": -5.0}, "Sb 5p": {"electrons_per_atom": 3.8, "centre_eV": -2.09, "lower_mark_eV": -5.0, "upper_mark_eV": -0.4}}, "shares_within_0.3_eV_of_the_valence_band_top_percent": {"Pt 5d": 47, "Sb 5p": 45, "Sb 5s": 1, "the rest": 7}, "shares_within_0.3_eV_of_the_conduction_band_bottom_percent": {"Sb 5p": 76, "Pt 5d": 5, "Sb 5s": 4, "the rest": 15}, "shares_of_the_highest_filled_state_percent": {"Pt 5d": 78, "Sb 5p": 12, "the rest": 10}, "shares_of_the_lowest_empty_state_percent": {"Sb 5p": 62, "Sb 5s": 15, "the rest": 23}}, "structure": {"cell": {"a": 7.169, "b": 14.69, "c": 6.63}, "sites": [["Rb", "4c", 0, 0.1962, 0.25], ["Rb", "4c", 0, 0.5994, 0.25], ["Pt", "4a", 0, 0, 0], ["Sb", "8g", 0.196, 0.8951, 0.25]], "relaxed_in": "r²SCAN+rVV10", "starting_structure": "a calculated one from the Alexandria database"}, "ground_state": {"method": "r²SCAN+rVV10", "program": "our DFT code", "energy_above_hull_meV_per_atom": 0, "magnetic_order": "none"}, "notes_on_the_results": {"notes": ["The highest energy at which Rb 4p holds most of the states is −11.66 eV, and the next band begins 0.60 eV above that."]}, "run_times": {"this_property": ["Our DFT code, r²SCAN+rVV10 single point with density of states (10 atoms, 5×5×5 k-mesh, 9×9×9 k-mesh for the density of states): 45 s on 16 vCPUs (Intel Xeon)."]}}